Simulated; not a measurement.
{"case": "Ga in place of Si at the interface of C49-TiSi₂(131) on Si(111)", "method": "The results below are calculated by density functional theory, and not measured. Each follows the name of its functional. The learned potential PET-MAD relaxed 311 starting structures. From its lowest and displacements of the best, r²SCAN in our DFT code (PAW, 500 eV, Gaussian smearing of 0.1 eV) relaxed 22 to 0.02 eV/Å on a shifted 3×2 k-mesh, and gave the listed sites' values on 6×4. The slab has a dipole correction. Its two ends are held, at the distance that PET-MAD's relaxation or else the clean cell gave, unless r²SCAN's stress across it was over 0.3 GPa and so reset that. HSE06, also in our DFT code, ran on the whole cell at r²SCAN's structures. Its value is its difference from r²SCAN on 3×2, added to r²SCAN's. Taking that on 2×2 instead moves the energies and shifts that are given by up to 0.01 eV. For 5 of HSE06's sites our DFT code warned that a state with a gap or unpaired electrons might lie lower, which wasn't pursued. Band edges are the bulk crystal's in the same functional, placed in the cell by the potential at its atoms. For the lower density, only each region's lowest site, and any undistorted rival of a distorted one, were relaxed again by r²SCAN in a wider cell, with spin where they had it and values on 3×3. The meshes leave a change of under about 0.03 eV between the densities unresolved. A site has spin only where a moment is given. Nothing has spin–orbit coupling.", "check_against_measurements": "This method failed its check against measurements: r²SCAN missed 14 segregation and partition energies at silicides and germanides by 0.46 eV (root mean square), against 0.28 eV for guessing zero, though nearly all of those rest on one study each and about half weren't at equilibrium. Its shifts at the lowest site missed 22 measured changes in the effective barrier, mostly at unknown densities of dopant, by 0.26 eV, against 0.29 eV for guessing no change, and had the right sign for only 11 of the 15 that were 0.1 eV or more. No measurement tested the segregation energy from the semiconductor's interior, which site is lowest, the barriers themselves, or any value in HSE06 or at the lower density.", "numerical_checks": "In 24 cases at contacts, r²SCAN single points in VASP came within 0.08 eV of our DFT code's for one segregation energy each and any shift, and a finer k-mesh moved those by up to 0.04 eV. A longer search found no lower site for that energy but for a form of Se in Si that only a dense sheet can take. A slab thinner by a fifth moved four dopants' energies at one contact by up to 0.07 eV from the semiconductor's interior and 0.13 eV from the metal's.", "limits": "This is one ordered interface at 0 K, with one dopant atom in each cell. It has no steps, dislocations, vacancies, clusters or second phases, which can dominate a real sample, and nothing tests whether so much of the dopant would dissolve.", "interface": "Calculated figures here are r²SCAN's, unless another method is named. C49-TiSi₂ (space group Cmcm, with a = 3.53, b = 13.52 and c = 3.57 Å before straining) is laid with its (131) face on Si(111), and its [1 −1 2] direction along the semiconductor's [1 0 −1]. The semiconductor has r²SCAN's own lattice, and the contact is strained to fit it, by −1.8% along that direction and +1.1% across it, with a shear strain of 1.5%. This orientation was picked because it fits a small cell, and needn't be the one in which a real film grows. The Si ends in a plane of 6 Si. The next plane has 8 Si and 4 Ti, and the one over it 8 Si and 4 Ti. The bonds from the semiconductor to the contact, up to 1.2 times the sum of the covalent radii, are 4 Si–Ti of 2.55 to 3.00 Å and 4 Si–Si of 2.40 to 2.53 Å. The slab has 29 Å of the semiconductor under 16 Å of the contact. The contact's far face is held on the strained crystal's sites, and is bare. Hydrogen closes every bond of the semiconductor's far face. The learned potential PET-MAD searched over where each crystal ends and how the two lie, with single atoms of Ti and Si added or removed, and r²SCAN relaxed 10 of its lowest structures. The lowest of those was taken. Short anneals with that potential then found no lower arrangement of the same atoms. The search may have missed a lower structure, and kept only abrupt ones, so any mixing or further reaction of the two crystals is left out. The structure wasn't compared with a measured one.", "definitions": "The segregation energy is that of the cell with Ga on the lowest site found at the interface, less that with it on the lowest found in one side's interior, both in place of Si. It is negative where the dopant prefers the interface, which reaches from about 4.7 Å under the boundary to 4.5 Å over it. The boundary is the height at which Si, below, meets C49-TiSi₂. The energies in sites count from that lowest site at the interface. Every cell is neutral and has one dopant, so in an interior too the dopants form a sheet. Its carriers can pass to the other side, 1 to 2 nm away, so that reference isn't a bulk crystal's at a set Fermi level. The shift is the doped cell's barrier for electrons less the clean cell's, from the electrostatic potential at the deep atoms of each side, so that it includes any band bending in the first 1 to 2 nm. The barrier for holes changes by as much the other way. A barrier lies between the Fermi level and a band edge of bulk Si, and is negative where the Fermi level is in that band. Ga was also tried in place of Ti or as an interstitial, with DFT only where the potential put that near the lowest. Sites that replace different atoms are compared at the chemical potentials that the crystals Si and TiSi₂ set.", "warnings": ["Some of these results are doubtful; see the notes after them."], "dopant_density_in_1e14_per_cm2": 1.3, "segregation_energy_eV": {"from the interior of Si": {"r2SCAN": -0.81, "HSE06": -1.06}, "from the interior of C49-TiSi₂": {"r2SCAN": -0.09, "HSE06": -0.16}}, "electron_barrier_shift_eV": {"r2SCAN": -0.01, "HSE06": -0.03}, "lowest_site_at_the_interface": {"relaxed_in": "r2SCAN", "place": "the first atomic layer of C49-TiSi₂", "sort": "in place of Si", "height_over_the_boundary_A": 1.0, "neighbours": "3 Si at 2.59 to 2.65 Å and 3 Ti at 2.70 to 2.81 Å", "replaces_atom": 132}, "partition_energy_eV": {"inside C49-TiSi₂ less inside Si": {"r2SCAN": -0.72, "HSE06": -0.9}}, "barriers_eV": {"r2SCAN": {"clean": {"for electrons": 0.68, "for holes": 0.1}, "doped": {"for electrons": 0.67, "for holes": 0.11}}, "HSE06": {"clean": {"for electrons": 0.89, "for holes": 0.26}, "doped": {"for electrons": 0.86, "for holes": 0.29}}}, "at_a_lower_density_in_r2SCAN": {"dopant_density_in_1e14_per_cm2": 0.65, "segregation_energy_eV": {"from the interior of Si": -0.81, "from the interior of C49-TiSi₂": -0.1}, "electron_barrier_shift_eV": 0.0, "neighbours_at_the_interface": "3 Si at 2.61 to 2.66 Å and 3 Ti at 2.69 to 2.82 Å"}, "sites": [{"relaxed_in": "r2SCAN", "place": "the interior of Si", "sort": "in place of Si", "height_over_the_boundary_A": -14.6, "neighbours": "4 Si at 2.38 to 2.41 Å", "replaces_atom": 52, "counts_as_the_interface": false, "energy_eV": {"r2SCAN": 0.81, "HSE06": 1.06}, "raises_the_upper_ends_levels_against_the_lowers_by_eV": {"r2SCAN": -0.16}}, {"relaxed_in": "r2SCAN", "place": "the sixth atomic layer of Si", "sort": "in place of Si", "height_over_the_boundary_A": -8.3, "neighbours": "4 Si at 2.38 to 2.41 Å", "replaces_atom": 83, "counts_as_the_interface": false, "energy_eV": {"r2SCAN": 0.77}, "raises_the_upper_ends_levels_against_the_lowers_by_eV": {"r2SCAN": -0.11}}, {"relaxed_in": "r2SCAN", "place": "the third atomic layer of Si", "sort": "in place of Si", "height_over_the_boundary_A": -4.3, "neighbours": "4 Si at 2.37 to 2.49 Å", "replaces_atom": 116, "counts_as_the_interface": true, "energy_eV": {"r2SCAN": 0.51, "HSE06": 0.65}, "electron_barrier_shift_eV": {"r2SCAN": 0.09, "HSE06": 0.23}}, {"relaxed_in": "r2SCAN", "place": "the first atomic layer of Si", "sort": "in place of Si", "height_over_the_boundary_A": -1.2, "neighbours": "5 Si at 2.41 to 2.89 Å and 1 Ti at 2.90 Å", "replaces_atom": 106, "counts_as_the_interface": true, "energy_eV": {"r2SCAN": 0.17}, "electron_barrier_shift_eV": {"r2SCAN": 0.04}}, {"relaxed_in": "r2SCAN", "place": "the first atomic layer of C49-TiSi₂", "sort": "in place of Si", "height_over_the_boundary_A": 0.8, "neighbours": "3 Si at 2.60 to 2.88 Å and 4 Ti at 2.61 to 2.93 Å", "replaces_atom": 130, "counts_as_the_interface": true, "energy_eV": {"r2SCAN": 0.02, "HSE06": 0.04}, "electron_barrier_shift_eV": {"r2SCAN": 0.0, "HSE06": 0.0}}, {"relaxed_in": "r2SCAN", "place": "the first atomic layer of C49-TiSi₂", "sort": "in place of Si", "height_over_the_boundary_A": 1.0, "neighbours": "3 Si at 2.59 to 2.65 Å and 3 Ti at 2.70 to 2.81 Å", "replaces_atom": 132, "counts_as_the_interface": true, "energy_eV": {"r2SCAN": 0.0, "HSE06": 0.0}, "electron_barrier_shift_eV": {"r2SCAN": -0.01, "HSE06": -0.03}}, {"relaxed_in": "r2SCAN", "place": "the first atomic layer of C49-TiSi₂", "sort": "in place of Si", "height_over_the_boundary_A": 1.1, "neighbours": "3 Si at 2.54 to 2.62 Å and 3 Ti at 2.71 to 2.76 Å", "replaces_atom": 131, "counts_as_the_interface": true, "energy_eV": {"r2SCAN": 0.07}, "electron_barrier_shift_eV": {"r2SCAN": -0.03}}, {"relaxed_in": "r2SCAN", "place": "the interior of C49-TiSi₂", "sort": "in place of Si", "height_over_the_boundary_A": 7.8, "neighbours": "4 Si at 2.53 to 2.57 Å and 4 Ti at 2.67 to 2.73 Å", "replaces_atom": 167, "counts_as_the_interface": false, "energy_eV": {"r2SCAN": 0.09, "HSE06": 0.16}}, {"relaxed_in": "r2SCAN", "place": "the interior of C49-TiSi₂", "sort": "in place of Si", "height_over_the_boundary_A": 9.9, "neighbours": "2 Si at 2.44 Å and 6 Ti at 2.59 to 2.91 Å", "replaces_atom": 202, "counts_as_the_interface": false, "energy_eV": {"r2SCAN": 0.1}}], "change_in_an_electrons_potential_energy": {"about": "In r²SCAN, with the dopant on that lowest site: the median over the other atoms in slices of 4 Å, against the deep atoms of Si.", "height_over_the_boundary_A": [-30, -26, -21, -17, -14, -10, -6, -2, 2, 7, 10, 13, 17], "eV": [0.0, 0.0, 0.0, 0.0, 0.0, 0.0, -0.01, -0.02, 0.01, 0.01, 0.01, 0.01, 0.01]}, "structures": {"about": "Cartesian positions in Å, both relaxed in r²SCAN. The doped one has the lowest site at the interface, and began from PET-MAD's relaxed structure. Atoms count from 1.", "cell": [[-7.6993, 0.0, 0.0], [1.9248, -10.0016, 0.0], [0.0, 0.0, 61.5552]], "boundary_z": 38.29, "held_atoms": [1, 2, 8, 9, 15, 16, 22, 23, 29, 30, 36, 37, 43, 44, 45, 46, 47, 48, 187, 188, 189, 190, 191, 192, 217, 218, 219, 220, 221, 222], "clean": ["Si -0.001 -6.665 7.995", "Si -5.775 -5.553 8.755", "Si -5.774 -5.554 11.109", "Si -3.849 -4.443 11.895", "Si -3.848 -4.443 14.252", "Si -1.923 -3.332 15.037", "Si -1.922 -3.332 17.394", "Si -1.926 -3.331 7.995", "Si -0.001 -2.219 8.755", "Si 0.000 -2.220 11.109", "Si -5.774 -1.109 11.895", "Si -5.773 -1.109 14.251", "Si -1.923 -10.000 15.037", "Si -1.922 -10.000 17.394", "Si -3.851 -6.665 7.995", "Si -1.926 -5.553 8.755", "Si -1.924 -5.554 11.109", "Si 0.000 -4.443 11.895", "Si 0.002 -4.443 14.251", "Si -5.773 -3.332 15.037", "Si -5.772 -3.332 17.393", "Si -5.775 -3.331 7.995", "Si -3.851 -2.219 8.755", "Si -3.849 -2.220 11.109", "Si -1.924 -1.109 11.896", "Si -1.923 -1.109 14.252", "Si 1.927 -10.000 15.038", "Si 1.928 -10.000 17.395", "Si 1.924 -9.998 7.995", "Si -3.851 -8.887 8.755", "Si -3.849 -8.888 11.109", "Si -1.924 -7.777 11.895", "Si -1.923 -7.777 14.251", "Si 0.002 -6.666 15.036", "Si 0.003 -6.666 17.393", "Si -1.926 -9.999 7.995", "Si -0.001 -8.887 8.755", "Si 0.000 -8.888 11.109", "Si -5.774 -7.777 11.895", "Si -5.773 -7.777 14.251", "Si -3.848 -6.666 15.037", "Si -3.846 -6.667 17.394", "H -0.001 -6.665 6.500", "H -1.926 -3.330 6.500", "H -3.851 -6.664 6.500", "H -5.775 -3.331 6.500", "H 1.924 -9.999 6.500", "H -1.926 -9.999 6.500", "Si 0.003 -2.222 18.180", "Si 0.004 -2.222 20.537", "Si -5.770 -1.111 21.324", "Si -5.769 -1.111 23.682", "Si -1.919 -10.001 24.466", "Si -1.918 -10.001 26.824", "Si 0.006 -8.893 27.618", "Si 0.006 -8.895 29.979", "Si -5.766 -7.783 30.764", "Si 0.003 -8.889 18.179", "Si 0.004 -8.889 20.536", "Si -5.770 -7.778 21.322", "Si -5.769 -7.778 23.679", "Si -3.845 -6.667 24.466", "Si -3.845 -6.666 26.824", "Si -1.918 -5.554 27.604", "Si -1.917 -5.554 29.959", "Si 0.003 -4.439 30.752", "Si -3.847 -2.221 18.179", "Si -3.846 -2.222 20.535", "Si -1.921 -1.110 21.320", "Si -1.921 -1.111 23.676", "Si 1.928 -10.001 24.462", "Si 0.002 0.000 26.818", "Si -3.848 -8.892 27.601", "Si -3.850 -8.894 29.955", "Si -1.931 -7.778 30.735", "Si -3.846 -8.889 18.181", "Si -3.845 -8.889 20.538", "Si -1.920 -7.778 21.325", "Si -1.919 -7.777 23.683", "Si 0.008 -6.668 24.471", "Si 0.010 -6.669 26.831", "Si -5.766 -5.555 27.622", "Si -5.763 -5.555 29.986", "Si -3.830 -4.438 30.761", "Si -5.772 -5.556 18.177", "Si -5.770 -5.556 20.534", "Si -3.846 -4.445 21.318", "Si -3.845 -4.446 23.674", "Si -1.920 -3.335 24.456", "Si -1.918 -3.336 26.809", "Si 0.006 -2.226 27.592", "Si 0.007 -2.228 29.944", "Si -5.767 -1.122 30.720", "Si -1.921 -5.556 18.179", "Si -1.920 -5.556 20.536", "Si 0.005 -4.446 21.322", "Si 0.007 -4.447 23.679", "Si -5.767 -3.336 24.465", "Si -5.764 -3.336 26.822", "Si -3.837 -2.224 27.603", "Si -3.831 -2.224 29.959", "Si -1.905 -1.123 30.758", "Si -5.770 -7.788 33.127", "Si -3.854 -6.652 33.906", "Si -3.903 -6.689 36.279", "Si -1.950 -5.575 37.093", "Si 0.007 -4.444 33.115", "Si -5.755 -3.335 33.877", "Si -5.786 -3.346 36.238", "Si -3.890 -2.171 37.053", "Si -1.944 -7.780 33.085", "Si -0.020 -6.675 33.853", "Si -0.060 -6.722 36.193", "Si -5.875 -5.585 37.029", "Si -3.820 -4.435 33.125", "Si -1.897 -3.330 33.957", "Si -1.914 -3.309 36.369", "Si 0.056 -2.227 37.164", "Si -5.761 -1.123 33.068", "Si -3.840 -0.012 33.831", "Si -1.936 -9.962 36.165", "Si 0.005 -8.922 37.032", "Si -1.889 -1.117 33.121", "Si -7.656 -0.017 33.910", "Si -5.737 -10.000 36.276", "Si -3.818 -8.893 37.139", "Ti -4.142 -3.458 39.735", "Ti -1.058 -4.261 39.444", "Si -1.122 -6.907 39.541", "Si -4.159 -0.917 39.177", "Si -7.187 -0.156 39.555", "Si -5.681 -7.701 39.475", "Ti -3.443 -0.877 41.830", "Ti -0.305 -1.618 41.628", "Si -0.267 -4.184 41.858", "Si -1.468 -8.237 41.564", "Si -4.550 -7.464 41.687", "Si -5.000 -4.961 41.648", "Ti -0.816 -8.171 44.042", "Ti -5.354 -8.921 43.821", "Si -7.282 -1.511 44.077", "Si -0.793 -5.581 43.731", "Si -3.837 -4.792 43.884", "Si -4.284 -2.286 43.886", "Ti -3.200 -8.528 39.697", "Ti -0.054 -9.269 39.560", "Si -1.963 -1.842 39.566", "Si -3.261 -5.883 39.238", "Si -6.224 -5.092 39.356", "Si -6.692 -2.617 39.425", "Ti -2.472 -5.838 41.818", "Ti 0.650 -6.588 41.524", "Si 0.732 -9.174 41.886", "Si -2.423 -3.238 41.534", "Si -5.503 -2.484 41.699", "Si -4.032 -9.973 41.696", "Ti -1.771 -3.172 44.031", "Ti -6.324 -3.931 43.807", "Si -6.328 -6.514 44.047", "Si -1.753 -0.569 43.748", "Si -2.860 -9.793 43.906", "Si -3.324 -7.278 43.886", "Ti -0.106 -5.492 46.222", "Ti -4.654 -6.237 45.981", "Si -4.651 -8.826 46.272", "Si -0.095 -2.902 45.944", "Si -3.111 -2.116 46.107", "Si -1.643 -9.608 46.103", "Ti -7.094 -2.808 48.412", "Ti -3.942 -3.558 48.177", "Si -3.953 -6.146 48.459", "Si -7.087 -0.218 48.140", "Si -0.476 -9.437 48.313", "Si -0.933 -6.926 48.299", "Ti -6.388 -0.124 50.606", "Ti -3.233 -0.875 50.372", "Si -3.256 -3.481 50.661", "Si -4.458 -7.541 50.327", "Si 0.238 -6.755 50.512", "Si -0.220 -4.249 50.505", "Ti -3.743 -7.435 52.744", "Ti -0.620 -8.188 52.558", "Si -2.566 -0.768 52.875", "Si -3.807 -4.862 52.582", "Si -6.751 -4.078 52.733", "Si -7.208 -1.564 52.727", "Ti -3.010 -4.772 55.021", "Ti 0.145 -5.531 54.774", "Si 0.137 -8.117 55.055", "Si -3.002 -2.185 54.740", "Si -6.012 -1.404 54.901", "Si -4.552 -8.899 54.894", "Ti -1.063 -0.485 46.234", "Ti -5.611 -1.239 45.992", "Si -5.621 -3.829 46.265", "Si 0.877 -7.897 45.940", "Si -2.152 -7.116 46.106", "Si -2.609 -4.609 46.092", "Ti -6.131 -7.806 48.413", "Ti -2.978 -8.558 48.180", "Si -4.915 -1.146 48.461", "Si -6.128 -5.220 48.137", "Si -1.442 -4.439 48.309", "Si -1.895 -1.930 48.301", "Ti -5.425 -5.124 50.606", "Ti -2.271 -5.876 50.370", "Si -2.294 -8.483 50.660", "Si -5.421 -2.540 50.328", "Si -0.726 -1.754 50.511", "Si 0.745 -9.249 50.508", "Ti -4.705 -2.434 52.746", "Ti -1.583 -3.188 52.560", "Si -1.603 -5.770 52.873", "Si -2.844 -9.862 52.582", "Si -5.788 -9.079 52.732", "Si -6.245 -6.565 52.726", "Ti -2.047 -9.773 55.021", "Ti -0.817 -0.530 54.774", "Si -0.825 -3.116 55.055", "Si -2.040 -7.186 54.740", "Si -5.050 -6.405 54.901", "Si -5.515 -3.898 54.894"], "doped": ["Si -0.001 -6.665 7.996", "Si -5.775 -5.553 8.755", "Si -5.773 -5.555 11.109", "Si -3.849 -4.445 11.896", "Si -3.847 -4.447 14.252", "Si -1.922 -3.336 15.037", "Si -1.920 -3.338 17.394", "Si -1.926 -3.331 7.996", "Si -0.001 -2.219 8.755", "Si 0.001 -2.221 11.109", "Si -5.774 -1.111 11.895", "Si -5.772 -1.112 14.251", "Si -1.922 -10.004 15.037", "Si -1.920 -10.005 17.393", "Si -3.851 -6.665 7.995", "Si -1.926 -5.553 8.755", "Si -1.924 -5.555 11.109", "Si 0.001 -4.445 11.895", "Si 0.003 -4.446 14.251", "Si -5.772 -3.336 15.036", "Si -5.770 -3.338 17.393", "Si -5.775 -3.331 7.996", "Si -3.851 -2.219 8.756", "Si -3.849 -2.221 11.110", "Si -1.924 -1.111 11.896", "Si -1.922 -1.112 14.252", "Si 1.928 -10.004 15.037", "Si 1.929 -10.005 17.394", "Si 1.924 -9.998 7.995", "Si -3.851 -8.887 8.755", "Si -3.849 -8.889 11.109", "Si -1.924 -7.779 11.895", "Si -1.922 -7.781 14.251", "Si 0.003 -6.670 15.036", "Si 0.004 -6.672 17.392", "Si -1.926 -9.999 7.996", "Si -0.001 -8.887 8.755", "Si 0.001 -8.889 11.109", "Si -5.773 -7.779 11.895", "Si -5.772 -7.781 14.251", "Si -3.847 -6.670 15.036", "Si -3.845 -6.672 17.393", "H -0.001 -6.665 6.501", "H -1.926 -3.330 6.501", "H -3.851 -6.664 6.500", "H -5.775 -3.331 6.501", "H 1.924 -9.999 6.500", "H -1.926 -9.999 6.501", "Si 0.005 -2.227 18.179", "Si 0.006 -2.229 20.536", "Si -5.768 -1.118 21.323", "Si -5.767 -1.120 23.680", "Si -1.917 -10.010 24.464", "Si -1.916 -10.011 26.821", "Si 0.009 -8.904 27.615", "Si 0.008 -8.908 29.977", "Si -5.766 -7.795 30.761", "Si 0.004 -8.894 18.179", "Si 0.006 -8.896 20.535", "Si -5.769 -7.785 21.320", "Si -5.767 -7.787 23.677", "Si -3.844 -6.676 24.464", "Si -3.843 -6.677 26.821", "Si -1.916 -5.566 27.601", "Si -1.916 -5.567 29.957", "Si 0.003 -4.452 30.749", "Si -3.846 -2.227 18.178", "Si -3.844 -2.229 20.534", "Si -1.919 -1.118 21.319", "Si -1.919 -1.120 23.674", "Si 1.930 -10.011 24.460", "Si 0.005 -0.011 26.815", "Si -3.846 -8.902 27.599", "Si -3.848 -8.906 29.953", "Si -1.928 -7.791 30.733", "Si -3.845 -8.895 18.180", "Si -3.843 -8.896 20.538", "Si -1.918 -7.785 21.323", "Si -1.917 -7.786 23.682", "Si 0.010 -6.677 24.469", "Si 0.012 -6.680 26.829", "Si -5.764 -5.566 27.620", "Si -5.761 -5.567 29.984", "Si -3.829 -4.450 30.757", "Si -5.770 -5.561 18.177", "Si -5.768 -5.563 20.533", "Si -3.844 -4.453 21.317", "Si -3.842 -4.455 23.673", "Si -1.917 -3.344 24.455", "Si -1.916 -3.346 26.808", "Si 0.008 -2.237 27.591", "Si 0.010 -2.240 29.943", "Si -5.764 -1.134 30.718", "Si -1.920 -5.561 18.178", "Si -1.918 -5.563 20.535", "Si 0.007 -4.453 21.321", "Si 0.010 -4.455 23.678", "Si -5.765 -3.345 24.463", "Si -5.762 -3.347 26.821", "Si -3.835 -2.235 27.601", "Si -3.829 -2.235 29.956", "Si -1.902 -1.136 30.758", "Si -5.770 -7.800 33.123", "Si -3.853 -6.663 33.898", "Si -3.915 -6.701 36.265", "Si -1.965 -5.601 37.107", "Si 0.005 -4.458 33.110", "Si -5.757 -3.348 33.869", "Si -5.789 -3.351 36.227", "Si -3.894 -2.189 37.049", "Si -1.943 -7.795 33.083", "Si -0.021 -6.688 33.853", "Si -0.070 -6.736 36.193", "Si -5.887 -5.587 37.028", "Si -3.819 -4.447 33.120", "Si -1.897 -3.346 33.958", "Si -1.922 -3.334 36.372", "Si 0.048 -2.240 37.156", "Si -5.758 -1.135 33.065", "Si -3.838 -0.026 33.833", "Si -1.923 -9.974 36.171", "Si 0.023 -8.932 37.041", "Si -1.887 -1.132 33.121", "Si -7.653 -0.030 33.905", "Si -5.730 -10.013 36.267", "Si -3.811 -8.903 37.133", "Ti -4.142 -3.463 39.731", "Ti -1.081 -4.258 39.447", "Si -1.106 -6.907 39.554", "Si -4.171 -0.941 39.179", "Si -7.174 -0.166 39.572", "Ga -5.697 -7.632 39.320", "Ti -3.441 -0.879 41.831", "Ti -0.306 -1.618 41.624", "Si -0.269 -4.185 41.859", "Si -1.462 -8.235 41.579", "Si -4.534 -7.470 41.684", "Si -5.005 -4.974 41.634", "Ti -0.811 -8.170 44.046", "Ti -5.350 -8.924 43.825", "Si -7.281 -1.513 44.077", "Si -0.788 -5.578 43.732", "Si -3.836 -4.793 43.884", "Si -4.283 -2.288 43.885", "Ti -3.146 -8.564 39.702", "Ti -0.104 -9.301 39.568", "Si -1.967 -1.853 39.560", "Si -3.285 -5.919 39.273", "Si -6.254 -5.038 39.355", "Si -6.706 -2.594 39.416", "Ti -2.469 -5.836 41.826", "Ti 0.643 -6.577 41.544", "Si 0.742 -9.162 41.880", "Si -2.428 -3.241 41.538", "Si -5.500 -2.494 41.696", "Si -4.035 -9.971 41.699", "Ti -1.770 -3.169 44.031", "Ti -6.322 -3.932 43.806", "Si -6.324 -6.514 44.052", "Si -1.746 -0.565 43.742", "Si -2.857 -9.793 43.914", "Si -3.326 -7.277 43.880", "Ti -0.105 -5.491 46.223", "Ti -4.653 -6.237 45.983", "Si -4.648 -8.826 46.273", "Si -0.094 -2.902 45.943", "Si -3.109 -2.115 46.108", "Si -1.643 -9.608 46.103", "Ti -7.094 -2.807 48.412", "Ti -3.941 -3.557 48.177", "Si -3.952 -6.145 48.460", "Si -7.087 -0.217 48.141", "Si -0.474 -9.437 48.314", "Si -0.934 -6.926 48.300", "Ti -6.387 -0.123 50.607", "Ti -3.232 -0.874 50.372", "Si -3.255 -3.480 50.661", "Si -4.457 -7.540 50.328", "Si 0.237 -6.754 50.512", "Si -0.220 -4.248 50.506", "Ti -3.743 -7.434 52.745", "Ti -0.620 -8.188 52.558", "Si -2.565 -0.768 52.875", "Si -3.807 -4.861 52.583", "Si -6.751 -4.079 52.733", "Si -7.208 -1.564 52.727", "Ti -3.010 -4.772 55.021", "Ti 0.145 -5.531 54.774", "Si 0.137 -8.117 55.055", "Si -3.002 -2.185 54.740", "Si -6.012 -1.404 54.901", "Si -4.552 -8.899 54.894", "Ti -1.062 -0.485 46.232", "Ti -5.610 -1.240 45.993", "Si -5.619 -3.829 46.265", "Si 0.878 -7.897 45.943", "Si -2.151 -7.114 46.107", "Si -2.610 -4.608 46.092", "Ti -6.130 -7.805 48.414", "Ti -2.978 -8.557 48.181", "Si -4.914 -1.146 48.462", "Si -6.127 -5.219 48.138", "Si -1.441 -4.439 48.309", "Si -1.894 -1.929 48.302", "Ti -5.425 -5.124 50.606", "Ti -2.271 -5.876 50.371", "Si -2.294 -8.483 50.661", "Si -5.420 -2.539 50.328", "Si -0.725 -1.754 50.513", "Si 0.744 -9.248 50.508", "Ti -4.705 -2.434 52.745", "Ti -1.583 -3.188 52.559", "Si -1.603 -5.769 52.874", "Si -2.844 -9.862 52.583", "Si -5.787 -9.079 52.733", "Si -6.244 -6.564 52.727", "Ti -2.047 -9.773 55.021", "Ti -0.817 -0.530 54.774", "Si -0.825 -3.116 55.055", "Si -2.040 -7.186 54.740", "Si -5.050 -6.405 54.901", "Si -5.515 -3.898 54.894"]}, "notes_on_the_results": {"warnings": ["On some of the other sites r²SCAN's Fermi level reaches a band edge, which limits their shifts."]}, "run_times": ["r²SCAN relaxation in our DFT code, 23 runs (222 atoms): 238 to 672 s each on 16 vCPUs (AMD EPYC).", "search of the dopant's sites with the learned potential PET-MAD (222 atoms): 1,240 s on 16 vCPUs (AMD EPYC).", "r²SCAN single point in our DFT code, 26 runs (222 atoms): 94 to 855 s each on 16 vCPUs (AMD EPYC, Intel Xeon).", "HSE06 single point in our DFT code, 12 runs (222 atoms): 203 to 416 s each on 32 vCPUs (AMD EPYC).", "HSE06 single point in our DFT code, 3 runs (222 atoms): 5,297 to 15,411 s each on 60 vCPUs (AMD EPYC).", "r²SCAN relaxation in our DFT code, 4 runs (444 atoms): 389 to 526 s each on 32 vCPUs (AMD EPYC).", "r²SCAN single point in our DFT code, 4 runs (444 atoms): 325 to 683 s each on 32 vCPUs (AMD EPYC).", "r²SCAN band edges of a bulk crystal in our DFT code, 2 runs (2 atoms): 5 s each on 16 vCPUs (AMD EPYC).", "HSE06 single point in our DFT code (222 atoms): 676 s on 60 vCPUs (Intel Xeon).", "HSE06 band edges of a bulk crystal in our DFT code (2 atoms): 7 s on 16 vCPUs (AMD EPYC)."]}